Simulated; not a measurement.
{"formula": "MgCd2RuO6", "space_group": "P2_1/c", "property": "electric field gradients and quadrupole couplings", "method": {"name": "r²SCAN", "program": "dft", "known_error": "In our tests on 74 crystals, none a known magnet or with a U, 83 quadrupole couplings lay typically 10% from the measured ones, but small ones can be far off, and in four salts with nearly degenerate d orbitals Fe's Mössbauer splittings were mostly 1.6 to 3 times too large."}, "notes": ["The gradients are for atoms at rest. Vzz is the tensor's principal value of largest size. A coupling is the size of eQVzz/h, for the isotope's tabulated quadrupole moment Q (Stone, IAEA, INDC(NDS)-0833, 2021). A site's number counts its element's sites in the structure's order.", "The gradients are those of the magnetic state, whose order, uneven filling of the orbitals or slight distortion can give a site a gradient or an asymmetry that the structure's symmetry forbids. Where it makes a site's atoms differ, the largest is given. An NQR line leaves out the hyperfine field of that order, which would split it.", "The remaining notes are on the crystal's structure and ground state.", "Without a U, r²SCAN can turn an insulating oxide or halide with moments into a metal.", "r²SCAN can give a metal moments that are too large, or that the real one lacks, and can choose the wrong order."], "caution": "Some of these results are doubtful; see the notes after them.", "structure": {"cell": {"a": 5.344, "b": 5.454, "c": 9.333, "beta": 124.68}, "sites": [["Mg", "2a", 0, 0, 0], ["Cd", "4e", 0.2583, 0.0465, 0.7501], ["Ru", "2d", 0.5, 0, 0.5], ["O", "4e", 0.1614, 0.0385, 0.2597], ["O", "4e", 0.2552, 0.6885, 0.0486], ["O", "4e", 0.3719, 0.208, 0.0552]], "relaxed_in": "r²SCAN", "starting_structure": "a calculated one from the Alexandria database"}, "values": {"sites": {"Mg": {"Vzz_1e21_V_per_m2": 0.29, "asymmetry": 0.55, "Vzz_axis": "at 76° to its shortest bond (to O)", "isotope": "25Mg", "quadrupole_coupling_size_MHz": 1.38, "highest_NQR_line_MHz": 0.393}, "Cd": {"Vzz_1e21_V_per_m2": -6.24, "asymmetry": 0.21}, "Ru": {"Vzz_1e21_V_per_m2": 1.88, "asymmetry": 0.2, "isotope": "101Ru", "quadrupole_coupling_size_MHz": 20.9, "highest_NQR_line_MHz": 6.23}, "O1": {"Vzz_1e21_V_per_m2": 4.1, "asymmetry": 0.82, "isotope": "17O", "quadrupole_coupling_size_MHz": 2.54, "highest_NQR_line_MHz": 0.69}, "O2": {"Vzz_1e21_V_per_m2": 3.43, "asymmetry": 0.29, "isotope": "17O", "quadrupole_coupling_size_MHz": 2.13, "highest_NQR_line_MHz": 0.628}, "O3": {"Vzz_1e21_V_per_m2": 4.07, "asymmetry": 0.09, "isotope": "17O", "quadrupole_coupling_size_MHz": 2.52, "highest_NQR_line_MHz": 0.754}}}, "ground_state": {"method": "r²SCAN", "program": "dft", "energy_above_hull_meV_per_atom": 42, "magnetic_order": "ferromagnetic"}, "notes_on_the_results": {"notes": ["At Cd, Ru, O1, O2 and O3, a coarser mesh of k-points may change the gradient by up to a quarter, or by 0.04 × 10²¹ V/m² where it is small.", "Where the asymmetry is near 1, Vzz's sign and axis say little.", "The remaining notes are on the crystal's structure and ground state.", "The ground state leaves out spin–orbit coupling, which is strong on Ru, and can change or remove the moments, and with them the order and any gap."]}, "run_times": {"this_property": ["r²SCAN single point with electric field gradients, 2 runs (20 atoms, spin-polarised): 54 s (392 k-points) and 1.8 min (840 k-points) on 16 vCPUs (Intel Xeon)."]}}